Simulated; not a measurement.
{"formula": "C3H14F2N2O13S2U2", "space_group": "P2_1", "property": "Bader charges", "method": {"name": "r²SCAN+rVV10, with Bader's analysis of the density", "program": "our DFT code", "known_error": "In our tests on over 100 crystals, our DFT code's and VASP's mean charges of an element differed by 0.01 e in the median, and by about 0.3 e at most, in perchlorates, where our DFT code's match a calculation with all the electrons."}, "notes": ["Sites are numbered by element in the order of the structure's list, and are given only where an element's atoms differ by 0.05 e or more.", "A Bader charge is not an oxidation state: in a salt it's usually smaller, and in an alloy it also counts how the atoms share the space.", "Our own script averages the atoms' charges, and gives any maximum of the density on a bond between two like atoms of a non-metal or metalloid to those atoms.", "The values leave out spin–orbit coupling.", "The remaining notes are on the crystal's structure and ground state.", "Where empty 5f levels set the gap, that in r²SCAN+rVV10 can be far narrower than a hybrid functional's, and we haven't tested it against measurement.", "With spin–orbit coupling a gap in r²SCAN+rVV10 is usually too narrow, so it needn't be nearer the real one than the gap without."], "caution": "The crystal's structure or ground state is in some doubt; see the notes after the results.", "values": {"mean_charges_e": {"N": -1.13, "H": 0.33, "U": 3.16, "C": 0.2, "O": -1.23, "S": 4.1, "F": -0.74}, "charges_of_unlike_sites_e": {"H1": 0.1, "H2": 0.06, "H3": 0.03, "H4": 0.5, "H5": 0.51, "H6": 0.49, "H7": 0.08, "H8": 0.09, "H9": 0.46, "H10": 0.49, "H11": 0.63, "H12": 0.08, "H13": 0.54, "H14": 0.6, "C1": 0.01, "C2": 0.28, "C3": 0.29, "O1": -1.41, "O2": -1.39, "O3": -1.39, "O4": -1.41, "O5": -1.4, "O6": -1.39, "O7": -1.4, "O8": -1.4, "O9": -0.9, "O10": -0.93, "O11": -1.23, "O12": -0.88, "O13": -0.91}, "mean_basin_volumes_Å3": {"N": 12.8, "H": 3.9, "U": 14.4, "C": 8.0, "O": 16.5, "S": 3.5, "F": 13.6}}, "structure": {"cell": {"a": 6.757, "b": 8.027, "c": 14.348, "beta": 96.06}, "sites": [["N", "2a", 0.1223, -0.0025, 0.2348], ["N", "2a", 0.2493, 0.9655, 0.7551], ["H", "2a", 0.0488, 0.4243, 0.6598], ["H", "2a", 0.0833, 0.2198, 0.8412], ["H", "2a", 0.0818, 0.6706, 0.2588], ["H", "2a", 0.1452, 0.8876, 0.7202], ["H", "2a", 0.1303, 0.115, 0.2635], ["H", "2a", 0.1163, 1.0058, 0.1632], ["H", "2a", 0.1875, 0.4784, 0.767], ["H", "2a", 0.2024, 0.1386, 0.6459], ["H", "2a", 0.2349, 0.9576, 0.825], ["H", "2a", 0.2493, 0.9345, 0.2592], ["H", "2a", 0.2601, 0.3737, 0.2112], ["H", "2a", 0.3701, 0.2025, 0.7421], ["H", "2a", 0.3926, 0.9222, 0.7466], ["H", "2a", 0.311, 0.4429, 0.312], ["U", "2a", 0.3855, 0.7104, 0.4883], ["U", "2a", 0.4025, 0.7758, 0.0195], ["C", "2a", 0.061, 0.2294, 0.7648], ["C", "2a", 0.0568, 0.411, 0.7356], ["C", "2a", 0.2282, 0.1412, 0.7221], ["O", "2a", 0.0211, 0.2528, 0.3537], ["O", "2a", 0.0715, 0.8395, 0.4949], ["O", "2a", 0.0886, 0.9208, 0.0265], ["O", "2a", 0.0662, 0.3201, 0.1229], ["O", "2a", 0.1466, 0.5093, 0.4224], ["O", "2a", 0.1668, 0.5823, 0.0618], ["O", "2a", 0.2516, 0.3273, 0.9863], ["O", "2a", 0.2614, 0.2465, 0.4919], ["O", "2a", 0.363, 0.7016, 0.9027], ["O", "2a", 0.3782, 0.7918, 0.3722], ["O", "2a", 0.3679, 0.3876, 0.2614], ["O", "2a", 0.3813, 0.6253, 0.6015], ["O", "2a", 0.4407, 0.8473, 0.1373], ["S", "2a", 0.0894, 0.334, 0.4423], ["S", "2a", 0.0997, 0.4099, 0.0376], ["F", "2a", 0.4273, 0.0308, 0.9443], ["F", "2a", 0.4548, 0.9685, 0.5541]], "relaxed_in": "r²SCAN+rVV10", "starting_structure": "a measured one from the Crystallography Open Database"}, "ground_state": {"method": "r²SCAN+rVV10", "program": "our DFT code", "energy_above_hull_meV_per_atom": 74, "magnetic_order": "none"}, "notes_on_the_results": {"notes": ["The remaining notes are on the crystal's structure and ground state.", "The ground state's band edges weren't searched for again with spin–orbit coupling, so its gap with that may be too wide."]}, "run_times": {"this_property": ["Our DFT code, r²SCAN+rVV10 single point with Bader charges (76 atoms, 48 k-points): 3.8 min on 16 vCPUs (AMD EPYC)."]}}